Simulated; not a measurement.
{"formula": "Mg2BeBr6", "space_group": "C2/c", "property": "relaxed structure and formation energy", "method": {"name": "r²SCAN+rVV10", "program": "dft"}, "notes": ["The hull is built from a list of measured and predicted phases of these elements, in the same method. Most of those were relaxed by a learned potential and then loosely by DFT, which in a few left the potential's cell as it was.", "A label such as Br1 counts that element's sites, in the structure's order.", "The formation energy is relative to hcp Mg, hcp Be and solid Br₂.", "Our list of phases has no other structure of this formula, so none was compared.", "The gap of a halide in r²SCAN+rVV10 is typically 25 to 35% too narrow, by our tests."], "caution": "Some of these results are doubtful; see the notes after them.", "structure": {"cell": {"a": 13.627, "b": 14.027, "c": 6.326, "beta": 118.56}, "sites": [["Mg", "8f", 0.2088, 0.0892, 0.4043], ["Be", "4e", 0, 0.3123, 0.25], ["Br", "8f", 0.1013, 0.4003, 0.5683], ["Br", "8f", 0.1102, 0.2329, 0.1504], ["Br", "8f", 0.1498, 0.0748, 0.7204]], "relaxed_in": "r²SCAN+rVV10", "before_relaxation": {"source": "a calculated one from the Alexandria database", "space_group": "C2/c", "cell": {"a": 13.833, "b": 14.564, "c": 6.902, "beta": 115.48}, "sites": [["Mg", "8f", 0.2296, 0.0851, 0.4276], ["Be", "4e", 0, 0.2855, 0.25], ["Br", "8f", 0.085, 0.3735, 0.5342], ["Br", "8f", 0.1094, 0.2042, 0.1634], ["Br", "8f", 0.1915, 0.0723, 0.7517]]}}, "values": {"formation_energy_eV_per_atom": -1.433, "energy_above_hull_meV_per_atom": 86, "cohesive_energy_eV_per_atom": 3.26, "band_gap_eV": 4.94, "gap_is_direct": false, "least_direct_gap_eV": 5.02, "density_g_per_cm3": 3.36, "volume_Å3_per_atom": 29.51, "magnetic_order": "none", "dimensions_of_bonding": 3, "is_polar": false, "nearest_neighbours_Å": {"Be–Br": 2.19, "Mg–Br": 2.49}, "neighbours": {"Mg": "4 Br (1 at 2.49, 1 at 2.51 and 2 at 2.53 Å) [MgBr₄, with angles of 98 to 132°]", "Be": "4 Br (2 at 2.19 and 2 at 2.20 Å) [BeBr₄ tetrahedron, angles 104 to 119°]", "Br1": "1 Be at 2.20 Å and 1 Mg at 2.51 Å", "Br2": "1 Be at 2.19 Å and 1 Mg at 2.53 Å", "Br3": "2 Mg at 2.49 and 2.53 Å (107° apart)"}, "shortest_distances_of_other_pairs_Å": {"Mg–Be": 3.76}, "lowest_mixture_of_other_formulas": [{"formula": "MgBr2", "space_group": "P-3m1", "share_of_atoms": 0.667, "formation_energy_eV_per_atom": -1.71, "structure_is_from": "the Materials Project"}, {"formula": "BeBr2", "space_group": "Ibam", "share_of_atoms": 0.333, "formation_energy_eV_per_atom": -1.137, "structure_is_from": "the Materials Project"}], "energy_above_that_mixture_meV_per_atom": 86}, "notes_on_the_results": {"notes": ["DFT reaches this structure both by itself and after a learned potential has taken the relaxation's first steps. No distortion of lower symmetry was looked for, except any that an order of spins or orbitals brings, so the crystal may be unstable against one.", "The crystal's relaxation moved far from the starting structure.", "Through its 4 Br, Mg shares corners with 2 Mg (Mg–Br–Mg 107°) and 2 Be. Through its 4 Br, Be shares corners with 4 Mg.", "No moments survive from a start with parallel spins.", "The band gap is indirect, from a point near k = (0.74, 0, −0.45) to Γ. The least direct gap lies at Γ. Here k is in the reciprocal axes of the conventional cell."], "on_the_method": {"known_error": "On compounds with a large volume per atom in our tests, it missed measured formation enthalpies by 0.06 eV per atom and volumes by 1.7% on average. Its competing phases and elements may have used any of our builds. Put on one zero, their energies agreed within 0.13 meV per atom in nine of ten, but about one magnetic run in fifty ended in another state."}}, "run_times": {"relaxation_and_ground_state": ["The learned potential PET-MAD, first guess at the structure, which DFT may not use (18 atoms): 14 s on 4 vCPUs (AMD EPYC).", "r²SCAN+rVV10 single point, 3 runs (18 atoms): from 5 s (18 k-points, spin-polarised) to 10 s (80 k-points) on 16 vCPUs, summing to 25 s.", "r²SCAN+rVV10 relaxation, 4 runs (18 atoms): from 3 s (18 k-points, 2 steps) to 13 s (18 k-points, 7 steps) on 16 vCPUs, summing to 32 s.", "r²SCAN+rVV10 single point with band energies, 3 runs (18 atoms, 18 k-points): from 7 s (bands at 16 k-points) to 15 s (bands at 61 k-points) on 16 vCPUs (Intel Xeon), summing to 29 s.", "Together these used 24 vCPU-minutes."]}}